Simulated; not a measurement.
{"conductor": "NiAl (CsCl type)", "boundary": "Σ3 (112)[1-10] symmetric tilt boundary", "disorientation_deg": 60.0, "guest": "Al in place of Ni", "series": ["The resistance that guests add to the Σ3 (112)[1-10] symmetric tilt boundary of NiAl (CsCl type)", "The resistance that Al adds to conductors' grain boundaries"], "method": "Landauer transmission at zero bias between two semi-infinite perfect crystals, from plane-wave PAW DFT in our DFT code, in r²SCAN, PBEsol and LAK (the meta-GGA of Lebeda, Aschebrock and Kümmel), all on one structure. The junction's potential comes from a slab of 86 atoms, with about 15 Å or more of each crystal, k-points that span 38 Å or more, a Gaussian smearing of 0.1 eV and no search for lower electronic states. Each crystal's potential comes from a bulk run of its own. The plane waves fade out smoothly around 480 eV in r²SCAN, 360 eV in PBEsol and 570 eV in LAK. The conductance per area, G, is averaged over the electrons' energies at 300 K, with the atoms at rest, and is summed over 1,363 inequivalent k-points in r²SCAN, which the program refined. With G₁ and G₂ the perfect crystals' ballistic conductances, the specific resistance is 1/G − (1/G₁ + 1/G₂)/2, a formula that takes the arriving electrons' directions to be randomised. 1 fΩ m² is 10⁻¹⁵ Ω m². Those sizes and methods are of the cell with 4.98 guests per nm². The clean boundary has the same cutoffs, in its own repeat.", "structure_found_by": "The clean boundary is flat, ordered and at 0 K. 1,011 trials on interatomic potentials, ranked by the learned potential PET-MAD, proposed its forms, at the crystal's own composition. r²SCAN relaxed the best in a periodic bicrystal, whose boundaries are about 13 Å apart, and this is the lowest that ended soundly, or the simplest that ties with it. It was then set between two perfect crystals at r²SCAN's lattice, which were held at the offset of that bicrystal's grains, and r²SCAN relaxed the 20 Å between them again, in a slab with about 7 Å or more of each. At 1.24 guests per nm², a learned potential proposed the guest's sites, r²SCAN relaxed 4 of them, and the lowest sound one was taken. Each denser cell starts from that site in a smaller repeat, with no new search, so it needn't be the lowest form at its coverage, and whether it would form wasn't calculated. Every cell was relaxed as a bicrystal with guests at one of its two boundaries, whose grains could part and slide, and then between perfect crystals as the clean one was. The guests are an ordered array, and not a random one. The dilute guest had no moment over 0.1 μB, so no cell has spin.", "tests": "On 15 ordered grain boundaries in 11 conductors, 25 Å of each crystal in the slab changed the resistance by at most 0.5%. Relaxing a region about 10 Å thicker around each of those boundaries changed its resistance by at most 2%. As a second code, SIESTA with TBtrans repeated 200 of our smaller ordered boundaries in PBEsol, on the same structures and by the same formula. Of those, 95 had a guest, and 183 were drawn at random. It gave no result on 2 more. Our DFT code's whole resistance differed from SIESTA's by a median 1.3%, and by at most 20%. In seven null tests, in which the guest was the host's own atom in a shaken supercell, the resistance came within 1.5% of the clean boundary's, and our margin for a real change is twice that. Without the refined run, what the guests add in the main method moved by a median 0.2% of the clean boundary's resistance, and by at most 3%, in 51 cells of 19 cases. A null test at copper's coherent twin was then 3.6% off, so without that run the margin is 7% at a boundary that reflects under a tenth.", "lab_check": "We found no usable measurement of what a known amount of an impurity adds to a boundary's resistance. On elemental metals' clean boundaries this method missed its lab check, as in earlier studies, since real polycrystals resisted up to several times as much.", "the_dilute_site": {"about": "In r²SCAN, PBEsol and RPBE, on r²SCAN's structures, scaled to each method's lattice, at a fixed length and at 0 K. A negative energy favours the boundary over the guest's lowest such site in the bulk. In 20 tests, twice the area moved such an energy by about 0.04 eV on average (3 to 6% of the mean size), and by 0.2 eV at most. The lab check above isn't of these energies.", "sort": "in place of Ni", "distance_from_the_boundary's_plane_A": 1.08, "segregation_energy_eV": {"r²SCAN": -0.5, "PBEsol": -0.5, "RPBE": -0.45}}, "by_coverage": [{"guests_per_nm2": 1.24, "guests'_spacing_along_their_rows_and_between_those_A": [9.5, 8.5], "doubts": ["Some of these results are doubtful; see the notes after them."], "results": {"r²SCAN": {"specific_resistance_fOhm_m2": 0.329, "conductance_per_fOhm_m2": 0.7787, "perfect_crystal's_ballistic_conductance_per_fOhm_m2": 1.05, "percent_of_channels_reflected": 25.7, "program's_estimate_of_the_k_sum's_error_in_the_conductance_percent": 0.6}, "PBEsol": {"specific_resistance_fOhm_m2": 0.316, "conductance_per_fOhm_m2": 0.7887, "perfect_crystal's_ballistic_conductance_per_fOhm_m2": 1.05, "percent_of_channels_reflected": 25.0, "program's_estimate_of_the_k_sum's_error_in_the_conductance_percent": 0.6}, "LAK": {"specific_resistance_fOhm_m2": 0.345, "conductance_per_fOhm_m2": 0.7684, "perfect_crystal's_ballistic_conductance_per_fOhm_m2": 1.05, "percent_of_channels_reflected": 26.5, "program's_estimate_of_the_k_sum's_error_in_the_conductance_percent": 0.6}}, "clean_boundary's_specific_resistance_fOhm_m2": {"r²SCAN": 0.291, "PBEsol": 0.281, "LAK": 0.306}, "added_resistance_fOhm_m2": {"r²SCAN": 0.039, "PBEsol": 0.036, "LAK": 0.039}, "added_as_percent_of_the_clean": {"r²SCAN": 13, "PBEsol": 13, "LAK": 13}, "agreement": "All 3 methods with a value have it raise the resistance, by 13%.", "in_r²SCAN": {"guest's_neighbours_within_1.25_times_its_shortest_bonds_A": {"Ni": [2.36, 2.67, 2.68, 2.89, 2.9, 2.9], "Al": [2.56, 2.63, 2.63, 2.64, 2.64, 2.66, 2.72]}, "widening_over_the_clean_boundary_A": 0.03, "grains'_slide_from_the_start_A": 0.07, "largest_change_in_a_distance_under_3.5_A_from_the_start_A": 0.04, "guest's_Bader_charge_e": "left out, as the program doubted its basins"}, "notes_on_the_results": {"doubts": ["In r²SCAN and PBEsol and LAK this cell or the clean one lacks the second, refined self-consistent run, so their difference is less sure."]}}, {"guests_per_nm2": 2.49, "guests'_spacing_along_their_rows_and_between_those_A": [6.4, 6.3], "doubts": ["Some of these results are doubtful; see the notes after them."], "results": {"r²SCAN": {"specific_resistance_fOhm_m2": 0.359, "conductance_per_fOhm_m2": 0.7611, "perfect_crystal's_ballistic_conductance_per_fOhm_m2": 1.05, "percent_of_channels_reflected": 27.3, "program's_estimate_of_the_k_sum's_error_in_the_conductance_percent": 0.6}, "PBEsol": {"specific_resistance_fOhm_m2": 0.343, "conductance_per_fOhm_m2": 0.7723, "perfect_crystal's_ballistic_conductance_per_fOhm_m2": 1.05, "percent_of_channels_reflected": 26.5, "program's_estimate_of_the_k_sum's_error_in_the_conductance_percent": 0.6}, "LAK": {"specific_resistance_fOhm_m2": 0.375, "conductance_per_fOhm_m2": 0.7512, "perfect_crystal's_ballistic_conductance_per_fOhm_m2": 1.05, "percent_of_channels_reflected": 28.2, "program's_estimate_of_the_k_sum's_error_in_the_conductance_percent": 0.6}}, "clean_boundary's_specific_resistance_fOhm_m2": {"r²SCAN": 0.291, "PBEsol": 0.281, "LAK": 0.306}, "added_resistance_fOhm_m2": {"r²SCAN": 0.068, "PBEsol": 0.062, "LAK": 0.069}, "added_as_percent_of_the_clean": {"r²SCAN": 23, "PBEsol": 22, "LAK": 23}, "agreement": "All 3 methods with a value have it raise the resistance, by 22% to 23%.", "in_r²SCAN": {"guest's_neighbours_within_1.25_times_its_shortest_bonds_A": {"Ni": [2.37, 2.65, 2.65, 2.87, 2.88, 2.97], "Al": [2.56, 2.64, 2.64, 2.65, 2.65, 2.65, 2.73]}, "widening_over_the_clean_boundary_A": 0.09, "grains'_slide_from_the_start_A": 0.23, "largest_change_in_a_distance_under_3.5_A_from_the_start_A": 0.19, "guest's_Bader_charge_e": "left out, as the program doubted its basins"}, "notes_on_the_results": {"doubts": ["In r²SCAN and PBEsol and LAK this cell or the clean one lacks the second, refined self-consistent run, so their difference is less sure."]}}, {"guests_per_nm2": 4.98, "guests'_spacing_along_their_rows_and_between_those_A": [4.0, 5.0], "doubts": ["Some of these results are doubtful; see the notes after them."], "results": {"r²SCAN": {"specific_resistance_fOhm_m2": 0.529, "conductance_per_fOhm_m2": 0.6735, "perfect_crystal's_ballistic_conductance_per_fOhm_m2": 1.05, "percent_of_channels_reflected": 35.7, "program's_estimate_of_the_k_sum's_error_in_the_conductance_percent": 0.5}, "PBEsol": {"specific_resistance_fOhm_m2": 0.512, "conductance_per_fOhm_m2": 0.6831, "perfect_crystal's_ballistic_conductance_per_fOhm_m2": 1.05, "percent_of_channels_reflected": 35.0, "program's_estimate_of_the_k_sum's_error_in_the_conductance_percent": 0.5}, "LAK": {"specific_resistance_fOhm_m2": 0.545, "conductance_per_fOhm_m2": 0.6662, "perfect_crystal's_ballistic_conductance_per_fOhm_m2": 1.05, "percent_of_channels_reflected": 36.3, "program's_estimate_of_the_k_sum's_error_in_the_conductance_percent": 0.5}}, "clean_boundary's_specific_resistance_fOhm_m2": {"r²SCAN": 0.291, "PBEsol": 0.281, "LAK": 0.306}, "added_resistance_fOhm_m2": {"r²SCAN": 0.239, "PBEsol": 0.231, "LAK": 0.239}, "added_as_percent_of_the_clean": {"r²SCAN": 82, "PBEsol": 82, "LAK": 78}, "agreement": "All 3 methods with a value have it raise the resistance, by 78% to 82%.", "in_r²SCAN": {"guest's_neighbours_within_1.25_times_its_shortest_bonds_A": {"Ni": [2.42, 2.5, 2.5, 2.79, 2.79], "Al": [2.52, 2.52, 2.72, 2.72, 2.8, 2.81, 2.81, 2.94]}, "widening_over_the_clean_boundary_A": 0.22, "grains'_slide_from_the_start_A": 0.86, "largest_change_in_a_distance_under_3.5_A_from_the_start_A": 0.5, "guest's_Bader_charge_e": "left out, as the program doubted its basins"}, "notes_on_the_results": {"doubts": ["From its start at the searched site the grains slid by 0.9 Å, and neighbours' distances changed by up to 0.5 Å. So the boundary has changed its form, and the added resistance includes that.", "In r²SCAN and PBEsol and LAK this cell or the clean one lacks the second, refined self-consistent run, so their difference is less sure."]}}], "the_boundary": {"about": "In r²SCAN, for the clean boundary in the periodic bicrystal. A bond joins unlike atoms within 3.1 Å. An atom is disturbed if its neighbours lie, as a root mean square, over a tenth of the shortest bond from their places in either grain.", "lattice_constants_A": [2.864, 2.864, 2.864], "energy_J_m2": 0.427, "excess_volume_A3_per_A2": 0.12, "repeat's_area_A2": 20.1, "the_boundary's_plane_is": "a mirror", "disturbed_atoms_per_nm2": 29.9, "net_bonds_missing_per_nm2": 10.0, "shortest_distances_A": {"bicrystal": {"Al–Al": 2.61, "Al–Ni": 2.43, "Ni–Ni": 2.52}, "bulk": {"Al–Al": 2.86, "Al–Ni": 2.48, "Ni–Ni": 2.86}}}, "structure_at_4.98_guests_per_nm2": {"guest's_place_among_the_atoms_between_counted_from_0": 15, "repeat_in_the_plane_A": [[4.05, 0.0, 0.0], [0.0, 4.9602, 0.0]], "lower_crystal": {"fills_the_heights_below_A": 2.974, "vectors_A": [[4.05, 0.0, 0.0], [0.0, 4.9602, 0.0], [-2.025, 1.6534, 1.1691]], "atoms_A": [["Ni", 3.037, 0.0, 4.728], ["Al", 3.037, 0.827, 7.066]]}, "atoms_between_A": [["Al", 1.012, 0.821, 3.564], ["Ni", 1.012, 3.303, 3.557], ["Al", 3.037, 2.466, 4.735], ["Ni", 3.037, -0.023, 4.731], ["Al", 1.012, 4.115, 5.904], ["Ni", 1.012, 1.634, 5.901], ["Al", 3.037, 0.804, 7.051], ["Ni", 3.037, 3.285, 7.088], ["Al", 1.012, 2.484, 8.25], ["Ni", 1.012, -0.01, 8.267], ["Ni", 3.037, 1.636, 9.341], ["Al", 3.037, 4.102, 9.406], ["Al", 1.012, 0.845, 10.526], ["Ni", 1.012, 3.376, 10.755], ["Al", 3.037, 2.237, 11.682], ["Al", 3.037, 4.716, 12.133], ["Ni", 1.012, 0.882, 13.062], ["Al", 1.012, 3.314, 13.288], ["Al", 3.037, 1.61, 14.408], ["Ni", 3.037, 4.106, 14.472], ["Ni", 1.012, 2.46, 15.545], ["Al", 1.012, 4.953, 15.563], ["Ni", 3.037, 0.789, 16.729], ["Al", 3.037, 3.269, 16.761], ["Al", 1.012, 1.617, 17.907], ["Ni", 1.012, 4.096, 17.912], ["Ni", 3.037, 2.433, 19.072], ["Al", 3.037, 4.922, 19.08], ["Al", 1.012, 3.276, 20.249], ["Ni", 1.012, 0.798, 20.254], ["Al", 3.037, 1.627, 21.416], ["Ni", 3.037, 4.11, 21.424], ["Al", 1.012, 4.931, 22.589], ["Ni", 1.012, 2.45, 22.588]], "upper_crystal": {"fills_the_heights_above_A": 23.174, "vectors_A": [[-4.05, 0.0, 0.0], [0.0, -4.9602, 0.0], [2.025, -1.6534, 1.1691]], "atoms_A": [["Ni", 1.012, 4.106, 17.913], ["Al", 1.012, 3.279, 20.251]]}}, "run_times": ["r²SCAN relaxation between two leads, in our DFT code (58 atoms): 12 s on one H200.", "r²SCAN relaxation of a bicrystal and its third vector, in our DFT code, 2 runs (88 to 176 atoms): 74 to 111 s each on 32 vCPUs (AMD EPYC).", "r²SCAN relaxation of a bicrystal and its third vector, in our DFT code, 2 runs (88 to 176 atoms): 11 s each on one H200.", "r²SCAN relaxation between two leads, in our DFT code, 3 runs (58 to 232 atoms): 76 to 409 s each on 32 vCPUs (AMD EPYC).", "r²SCAN transmission in our DFT code, 3 runs (86 to 344 atoms): 40 to 492 s each on one H100.", "PBEsol transmission in our DFT code, 2 runs (172 to 344 atoms): 121 to 383 s each on one H100.", "LAK transmission in our DFT code, 2 runs (172 to 344 atoms): 168 to 583 s each on one H100.", "PBEsol transmission in our DFT code, 2 runs (86 atoms): 719 to 1,078 s each on 32 vCPUs (Intel Xeon).", "LAK transmission in our DFT code, 2 runs (86 atoms): 248 to 1,024 s each on 32 vCPUs (AMD EPYC, Intel Xeon).", "r²SCAN relaxation of a bicrystal and its third vector, in our DFT code, 2 runs (44 atoms): 21 to 41 s each on 16 vCPUs (AMD EPYC).", "r²SCAN transmission in our DFT code (86 atoms): 520 s on 32 vCPUs (AMD EPYC)."]}